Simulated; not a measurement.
{"formula": "BaCr2O7", "space_group": "C2/c", "property": "elastic stiffness", "method": {"name": "r²SCAN, from the stresses under strains of about 1% with the atoms relaxed, at 0 K", "program": "dft", "known_error": "In our tests of r²SCAN on semiconductors and insulators without moments, the bulk modulus was typically 6% from the measured one (167 crystals), and the shear modulus 4%, mostly too high (57)."}, "notes": ["The constants are the independent ones, in Voigt's notation, with x along a and y in the plane of a and b.", "The first three moduli are a polycrystal's, as Hill's means of Reuss's and Voigt's bounds, and they give the sound speeds and the Debye temperature. The hydrostatic bulk modulus is a single crystal's, in the limit of zero pressure. The minimum conductivity is Cahill's estimate of what vibrations alone would carry in the same solid fully disordered, at high temperature, and isn't the crystal's.", "An elastically stable crystal can still have unstable vibrations.", "The remaining notes are on the crystal's structure and ground state.", "In a chromate or an alkali metal's vanadate, the gap in r²SCAN can be too wide, as four were by 15 to 23% in our tests."], "structure": {"cell": {"a": 16.26, "b": 16.597, "c": 9.522, "beta": 92.77}, "sites": [["Ba", "4e", 0, 0.0378, 0.25], ["Ba", "4e", 0, 0.4572, 0.25], ["Ba", "8f", 0.2055, 0.2557, 0.2148], ["Cr", "8f", 0.0635, 0.1908, 0.9395], ["Cr", "8f", 0.082, 0.3264, 0.5402], ["Cr", "8f", 0.1712, 0.0796, 0.5009], ["Cr", "8f", 0.1935, 0.4416, 0.9935], ["O", "8f", 0.0257, 0.2465, 0.6073], ["O", "8f", 0.0414, 0.4119, 0.5783], ["O", "8f", 0.0607, 0.1692, 0.1049], ["O", "8f", 0.0653, 0.1107, 0.8476], ["O", "8f", 0.0806, 0.3199, 0.37], ["O", "8f", 0.0961, 0.0227, 0.545], ["O", "8f", 0.1366, 0.1375, 0.3748], ["O", "8f", 0.1372, 0.4021, 0.1121], ["O", "8f", 0.1382, 0.4768, 0.8647], ["O", "8f", 0.1447, 0.245, 0.9197], ["O", "8f", 0.1742, 0.3179, 0.6052], ["O", "8f", 0.2087, 0.1291, 0.633], ["O", "8f", 0.2439, 0.1249, 0.0603], ["O", "8f", 0.2473, 0.0195, 0.4298]], "relaxed_in": "r²SCAN", "starting_structure": "a measured one from the Crystallography Open Database"}, "values": {"bulk_modulus_GPa": 28.8, "shear_modulus_GPa": 14.7, "young_modulus_GPa": 37.8, "poisson_ratio": 0.28, "elastically_stable": true, "elastic_constants_GPa": {"C11": 51.5, "C12": 24.0, "C13": 22.7, "C22": 53.2, "C23": 18.7, "C33": 34.6, "C44": 13.0, "C55": 19.4, "C66": 20.5, "C15": -0.3, "C25": -5.2, "C35": -4.1, "C46": 1.1}, "density_g_per_cm3": 3.66, "hydrostatic_bulk_modulus_GPa": 27.7, "bulk_modulus_bounds_GPa": [27.7, 30.0], "shear_modulus_bounds_GPa": [14.0, 15.5], "universal_anisotropy_index": 0.64, "bulk_over_shear_modulus": 1.96, "young_moduli_along_x_y_z_GPa": [32.9, 38.6, 22.5], "linear_compressibilities_along_x_y_z_per_TPa": [5.88, 9.55, 20.7], "longitudinal_sound_speed_km_per_s": 3.64, "transverse_sound_speed_km_per_s": 2.01, "mean_sound_speed_km_per_s": 2.24, "debye_temperature_K": 264, "minimum_lattice_thermal_conductivity_W_per_m_K": 0.67}, "ground_state": {"method": "r²SCAN", "program": "dft", "energy_above_hull_meV_per_atom": 0, "magnetic_order": "none"}, "run_times": {"this_property": ["r²SCAN relaxation in a fixed cell for the elastic constants, 9 runs (80 atoms, 16 k-points): from 47 s (4 steps) to 3.4 min (7 steps) on 16 vCPUs (Intel Xeon), summing to 17 min."]}}